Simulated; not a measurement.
{"material": "amorphous SiO₂/largely crystalline HfO₂ with an oxide layer of 50% Ag and 50% Ge", "family": "dipole layers between amorphous silica and largely crystalline hafnia", "design": {"dopant": "Ag", "codopant": "Ge", "share": 50}, "added_cations_1e14_per_cm2": {"Ag": 3.63, "Ge": 3.63}, "method": "Learned potentials made this structure. NEP89 quenched the two films, and PET-MAD relaxed them, and then, with every mass set to 25 u, melted the middle of the stack at 5000 K, held it at 3200 K for 4.5 ps, cooled it to 1400 K in 9 ps and then to 100 K, and relaxed it. r²SCAN at 500 eV (PAW, Γ point, dipole correction) then relaxed it for up to 12 steps, towards 0.12 eV/Å. Atoms tagged 0 stayed where the potentials put them, and those tagged 2 moved as one body. The undoped stacks' and crystalline oxides' values were calculated beforehand in the DFT code, with the same PAW files. A threshold shift is the vacuum step of a blank, which is the same stack with a layer of HfO₂, less this stack's.", "check_against_measurements": "This method missed its check: for six elements, differences between mean shifts were 0.32 V off, where 0.25 was allowed and predicting no change gives 0.44. That supports a large change's direction, and not its size. The other quantities are unchecked. No measured shift was compared for Ag. No measured shift was compared for Ge.", "limits": "There is no silicon channel, gate metal or fixed charge, and the layer was put at the interface by hand. The potentials have no explicit long-range electrostatics. PET-MAD's energies favour large dipoles more than r²SCAN's do, so it probably exaggerates differences between layers. The slab's free faces can set its gap. The melt's height is fixed by an assumed volume for each oxide, which the added thickness mostly repeats.", "note": "This is one small glass. Its step scatters from glass to glass by 0.6 to 1.2 V, depending on the layer, so only the mean of many is a prediction. A state's shares are as the DFT code divides it among the atoms, and another division would give other shares.", "zero_of_the_shifts": "The blank only adds HfO₂ to HfO₂, which should shift nothing, yet its vacuum step lies 0.26 ± 0.05 V from that of the stack with no layer, for an unknown cause. So the zero of these shifts is unsure by about that much, and those from the blank were mostly more negative than the measured ones.", "threshold_shift_of_all_cells_V": {"mean": -0.768, "standard_error": 0.079, "cells": 123, "mean_from_the_stack_with_no_layer": -0.512}, "r2SCAN": {"vacuum_step_hafnia_less_silica_eV": -0.842, "slab_gap_eV": 2.86, "highest_filled_state_shares": {"O": 0.4, "Si": 0.0, "Hf": 0.02, "Ge": 0.01, "Ag": 0.57}, "lowest_empty_state_shares": {"O": 0.49, "Si": 0.03, "Hf": 0.04, "Ge": 0.07, "Ag": 0.37}, "threshold_shift_V": -0.987, "largest_force_left_eV_per_angstrom": 0.082, "dopants": {"Ag": {"effective_coordination_number": 3.66, "oxygen_bond_angstrom": 2.373, "share_of_its_oxygens_on_Si": 0.56, "share_of_its_oxygens_on_Hf": 0.72}, "Ge": {"effective_coordination_number": 3.93, "oxygen_bond_angstrom": 1.761, "share_of_its_oxygens_on_Si": 0.33, "share_of_its_oxygens_on_Hf": 0.67}}, "Si_O_Si_bridges": 40, "oxygens_on_one_Si": 16, "O_O_bonds": 0}, "structure_from_the_learned_potentials": {"cell_angstrom": [10.5, 10.5, 29.0], "elements": "O O Si O O Si O O O O Si Si O Si O O Si Si Si O Si O O O Si Si O O O O Si Si O O O O Si O O O O O Si O Si Si O Si O O O O Si O O O O O O O O Si O Si Si Si O O Si O O O O O Hf O O O O O O Hf Hf Hf Hf O Hf Hf O O O O O O O Hf O Hf O O O O O O Hf O Hf Hf O O Hf O Hf O O O O O Hf Hf Hf O O Hf O O O Hf O O O Hf Hf O O Hf O O O O Hf Hf O O O O O O O Ge Ag Ge Ge Ag O O Ag O O O Ag Ge", "tags": "100111001101111001110010100101000110100000010100001100010110011111110101211221212111122111112222212112211222112221221111111122221112212212112222111111111111111111", "positions_angstrom": [[6.437, 4.351, 11.296], [4.109, 6.675, 7.522], [1.584, 4.051, 8.045], [0.32, 1.867, 13.428], [8.379, 6.181, 10.486], [1.272, 6.273, 13.323], [2.352, 7.379, 5.769], [8.678, 5.124, 7.662], [2.206, 1.726, 9.669], [8.286, 3.744, 9.618], [1.629, 8.667, 6.49], [9.702, 6.98, 11.11], [5.204, 5.689, 16.094], [1.1, 8.84, 9.565], [7.562, 6.994, 14.886], [1.655, 8.47, 8.116], [7.398, 9.168, 8.578], [3.851, 7.956, 13.294], [9.128, 9.798, 10.866], [0.842, 7.251, 14.582], [3.836, 0.393, 6.347], [2.869, 3.189, 7.577], [4.258, 9.324, 12.54], [0.127, 3.354, 7.881], [7.443, 2.408, 16.041], [7.943, 5.652, 6.298], [7.91, 9.407, 5.478], [1.404, 4.782, 13.906], [6.96, 10.434, 7.658], [5.112, 6.918, 13.36], [5.672, 6.67, 7.942], [6.789, 10.482, 6.038], [5.194, 10.15, 5.797], [2.448, 9.657, 10.008], [2.595, 7.047, 12.675], [5.534, 3.272, 6.704], [4.621, 4.116, 16.148], [0.074, 8.82, 6.002], [6.182, 8.06, 8.638], [6.534, 6.389, 6.611], [7.602, 4.289, 5.426], [2.514, 9.981, 6.095], [3.943, 3.288, 6.348], [4.313, 0.672, 10.682], [9.007, 8.393, 6.204], [4.298, 0.484, 12.329], [3.984, 0.674, 7.953], [2.973, 6.073, 6.516], [8.116, 2.613, 7.329], [3.692, 1.853, 5.593], [10.377, 9.895, 9.824], [1.737, 4.271, 9.65], [9.042, 3.619, 8.177], [3.614, 4.779, 5.694], [7.008, 1.477, 5.393], [7.239, 1.748, 14.623], [8.846, 6.849, 5.652], [8.895, 3.159, 15.969], [8.632, 3.026, 12.51], [8.65, 8.45, 7.803], [5.913, 5.393, 8.91], [3.258, 0.51, 9.484], [7.752, 9.744, 10.026], [9.832, 2.022, 12.175], [1.661, 2.94, 10.59], [7.254, 4.976, 10.038], [10.456, 6.18, 12.316], [2.441, 3.308, 11.947], [7.038, 2.917, 6.163], [0.469, 7.428, 10.141], [1.665, 5.462, 7.267], [0.116, 2.56, 10.877], [0.543, 6.012, 23.6], [7.702, 9.508, 18.284], [5.598, 9.476, 18.379], [8.183, 7.753, 21.592], [5.463, 0.758, 21.787], [5.948, 3.148, 16.393], [8.228, 2.502, 23.546], [9.437, 9.604, 20.006], [0.538, 2.512, 23.606], [2.649, 7.887, 19.18], [8.405, 7.854, 19.42], [5.587, 2.348, 18.426], [6.747, 2.892, 12.94], [0.536, 9.515, 23.607], [6.935, 4.253, 23.174], [2.83, 4.286, 19.461], [10.095, 3.99, 18.058], [4.068, 9.503, 19.912], [9.981, 7.822, 18.227], [4.392, 5.767, 19.896], [8.183, 4.251, 21.588], [8.227, 9.498, 23.552], [5.462, 4.258, 21.784], [1.685, 7.763, 23.178], [0.213, 0.76, 21.79], [0.112, 9.502, 17.466], [2.933, 7.769, 21.591], [9.994, 1.011, 17.753], [6.311, 7.77, 19.407], [8.183, 0.75, 21.594], [5.462, 7.761, 21.785], [9.134, 2.467, 19.981], [2.092, 2.756, 14.013], [0.21, 7.763, 21.791], [4.347, 2.509, 22.073], [6.934, 7.754, 23.176], [1.655, 9.776, 18.936], [4.296, 0.81, 17.924], [1.683, 0.763, 23.181], [8.232, 5.997, 23.547], [9.598, 2.507, 22.075], [3.161, 1.149, 13.28], [5.786, 2.506, 23.6], [2.979, 9.514, 23.551], [3.741, 3.612, 14.954], [9.202, 6.012, 19.99], [8.355, 0.69, 19.331], [5.6, 6.234, 18.35], [8.561, 4.266, 19.398], [4.063, 4.093, 17.701], [9.079, 9.027, 16.024], [2.869, 0.841, 19.433], [2.934, 4.261, 21.588], [2.984, 6.013, 23.542], [2.981, 2.516, 23.549], [9.6, 6.007, 22.074], [1.103, 9.901, 15.722], [4.222, 7.729, 18.01], [1.873, 6.001, 19.24], [9.596, 9.51, 22.078], [6.932, 0.753, 23.178], [4.285, 2.588, 19.966], [5.79, 6.007, 23.598], [4.351, 6.01, 22.069], [1.859, 2.536, 19.143], [0.212, 4.258, 21.79], [6.655, 4.285, 18.798], [5.683, 1.289, 12.588], [1.688, 4.26, 23.176], [4.346, 9.51, 22.076], [5.785, 9.506, 23.604], [2.933, 0.767, 21.594], [9.181, 8.41, 11.711], [6.059, 8.803, 16.487], [3.46, 8.336, 14.828], [7.46, 1.727, 17.524], [6.501, 4.515, 14.077], [7.65, 8.083, 16.346], [9.527, 0.084, 14.45], [6.106, 6.124, 14.544], [1.877, 8.361, 15.503], [0.302, 5.924, 17.227], [1.732, 7.878, 17.179], [7.631, 6.737, 17.593], [4.306, 4.254, 11.463], [1.208, 2.625, 15.934], [9.154, 0.545, 11.883], [6.347, 0.772, 19.451], [9.535, 4.929, 14.629], [10.355, 2.609, 16.985]]}, "structure_after_r2SCAN": {"cell_angstrom": [10.5, 10.5, 29.0], "elements": "O O Si O O Si O O O O Si Si O Si O O Si Si Si O Si O O O Si Si O O O O Si Si O O O O Si O O O O O Si O Si Si O Si O O O O Si O O O O O O O O Si O Si Si Si O O Si O O O O O Hf O O O O O O Hf Hf Hf Hf O Hf Hf O O O O O O O Hf O Hf O O O O O O Hf O Hf Hf O O Hf O Hf O O O O O Hf Hf Hf O O Hf O O O Hf O O O Hf Hf O O Hf O O O O Hf Hf O O O O O O O Ge Ag Ge Ge Ag O O Ag O O O Ag Ge", "tags": "100111001101111001110010100101000110100000010100001100010110011111110101211221212111122111112222212112211222112221221111111122221112212212112222111111111111111111", "positions_angstrom": [[6.47, 4.36, 11.286], [4.109, 6.675, 7.522], [1.584, 4.051, 8.045], [0.404, 1.889, 13.388], [8.412, 6.189, 10.49], [1.373, 6.3, 13.28], [2.352, 7.379, 5.769], [8.678, 5.124, 7.662], [2.218, 1.717, 9.642], [8.292, 3.751, 9.613], [1.629, 8.667, 6.49], [9.736, 6.992, 11.116], [5.328, 5.754, 16.003], [1.121, 8.848, 9.569], [7.67, 7.072, 14.762], [1.655, 8.47, 8.116], [7.398, 9.168, 8.578], [3.952, 7.97, 13.206], [9.149, 9.81, 10.863], [0.975, 7.263, 14.556], [3.836, 0.393, 6.347], [2.869, 3.189, 7.577], [4.356, 9.346, 12.468], [0.127, 3.354, 7.881], [7.588, 2.463, 15.964], [7.943, 5.652, 6.298], [7.91, 9.407, 5.478], [1.538, 4.803, 13.832], [6.96, 10.434, 7.658], [5.211, 6.925, 13.245], [5.672, 6.67, 7.942], [6.789, 10.482, 6.038], [5.194, 10.15, 5.797], [2.475, 9.655, 10.007], [2.67, 7.089, 12.599], [5.534, 3.272, 6.704], [4.765, 4.171, 16.059], [0.074, 8.82, 6.002], [6.182, 8.06, 8.638], [6.534, 6.389, 6.611], [7.602, 4.289, 5.426], [2.514, 9.981, 6.095], [3.943, 3.288, 6.348], [4.35, 0.702, 10.648], [9.007, 8.393, 6.204], [4.382, 0.506, 12.29], [3.984, 0.674, 7.953], [2.973, 6.073, 6.516], [8.116, 2.613, 7.329], [3.692, 1.853, 5.593], [10.398, 9.899, 9.821], [1.756, 4.276, 9.639], [9.042, 3.619, 8.177], [3.614, 4.779, 5.694], [7.008, 1.477, 5.393], [7.34, 1.773, 14.567], [8.846, 6.849, 5.652], [9.054, 3.181, 15.86], [8.71, 3.069, 12.478], [8.65, 8.45, 7.803], [5.913, 5.393, 8.91], [3.277, 0.509, 9.48], [7.771, 9.746, 10.02], [9.888, 2.037, 12.156], [1.69, 2.933, 10.562], [7.276, 4.993, 10.031], [10.513, 6.215, 12.324], [2.496, 3.29, 11.901], [7.038, 2.917, 6.163], [0.498, 7.439, 10.144], [1.665, 5.462, 7.267], [0.147, 2.564, 10.841], [0.714, 6.091, 23.516], [7.867, 9.586, 18.224], [5.778, 9.562, 18.287], [8.355, 7.832, 21.507], [5.634, 0.837, 21.702], [6.112, 3.23, 16.317], [8.399, 2.58, 23.461], [9.612, 9.684, 19.92], [0.709, 2.591, 23.521], [2.826, 7.948, 19.093], [8.577, 7.933, 19.34], [5.75, 2.426, 18.344], [6.826, 2.92, 12.905], [0.707, 9.594, 23.522], [7.107, 4.332, 23.089], [2.997, 4.353, 19.38], [10.23, 4.068, 17.952], [4.252, 9.58, 19.828], [10.172, 7.895, 18.169], [4.564, 5.842, 19.805], [8.355, 4.33, 21.503], [8.399, 9.577, 23.467], [5.634, 4.337, 21.699], [1.857, 7.842, 23.093], [0.384, 0.839, 21.705], [0.282, 9.566, 17.396], [3.105, 7.848, 21.506], [10.147, 1.075, 17.681], [6.487, 7.826, 19.32], [8.355, 0.829, 21.509], [5.634, 7.84, 21.701], [9.303, 2.551, 19.897], [2.2, 2.784, 13.976], [0.382, 7.842, 21.706], [4.519, 2.587, 21.988], [7.105, 7.832, 23.092], [1.846, 9.849, 18.848], [4.47, 0.885, 17.835], [1.855, 0.842, 23.096], [8.404, 6.076, 23.462], [9.77, 2.586, 21.99], [3.245, 1.157, 13.246], [5.958, 2.585, 23.516], [3.15, 9.593, 23.466], [3.892, 3.645, 14.865], [9.363, 6.086, 19.904], [8.52, 0.773, 19.261], [5.767, 6.316, 18.26], [8.717, 4.347, 19.321], [4.204, 4.131, 17.605], [9.235, 9.075, 15.956], [3.047, 0.912, 19.346], [3.106, 4.34, 21.503], [3.155, 6.092, 23.457], [3.152, 2.595, 23.464], [9.772, 6.086, 21.99], [1.266, 9.942, 15.64], [4.394, 7.804, 17.922], [2.046, 6.061, 19.15], [9.768, 9.589, 21.993], [7.104, 0.832, 23.093], [4.457, 2.662, 19.883], [5.962, 6.085, 23.513], [4.522, 6.088, 21.984], [2.03, 2.602, 19.072], [0.384, 4.336, 21.705], [6.823, 4.364, 18.719], [5.763, 1.318, 12.532], [1.86, 4.339, 23.091], [4.518, 9.589, 21.991], [5.957, 9.585, 23.519], [3.105, 0.846, 21.509], [9.209, 8.424, 11.707], [6.231, 8.876, 16.407], [3.605, 8.325, 14.753], [7.609, 1.784, 17.439], [6.634, 4.565, 14.023], [7.803, 8.126, 16.236], [9.616, 0.19, 14.462], [6.217, 6.179, 14.452], [2.026, 8.392, 15.434], [0.396, 6.009, 17.098], [1.908, 7.931, 17.113], [7.807, 6.806, 17.484], [4.358, 4.198, 11.429], [1.358, 2.664, 15.879], [9.186, 0.572, 11.862], [6.515, 0.869, 19.378], [9.58, 5.005, 14.535], [10.494, 2.667, 16.914]]}, "run_times": ["melt and quench of 2 cells with the learned potential PET-MAD, 64 runs (162 atoms): 2,078 to 6,622 s each on 4 vCPUs (AMD EPYC, Intel Xeon).", "r²SCAN relaxation, 127 runs (162 atoms): 109 to 910 s each on 16 vCPUs (AMD EPYC, Intel Xeon).", "HSE06 single point, 3 runs (162 atoms): 580 to 706 s each on 16 vCPUs (AMD EPYC)."]}